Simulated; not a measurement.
{"formula": "MgAl2Cl8", "space_group": "C2/c", "property": "spin–orbit splittings at the band edges", "method": {"name": "r²SCAN with spin–orbit coupling", "program": "dft", "known_error": "In our tests on 11 semiconductors with no atom heavier than tellurium, r²SCAN's split-off energies were typically 5% under the measured ones (in Carrier and Wei, arXiv:cond-mat/0403409), while its gaps are usually too narrow, and its spin splittings have had only one test against measurement (Sakano et al., arXiv:1205.3005)."}, "notes": ["The bands, and so the gap, were made self-consistent with spin–orbit coupling, with no atom moved.", "The crystal has an inversion, which with time reversal keeps every level twofold, so no band's spins are split.", "Coordinates of k are in the reciprocal axes of the conventional cell.", "The remaining notes are on the crystal's structure and ground state.", "The gap of a halide in r²SCAN+rVV10 is typically 25 to 35% too narrow, by our tests."], "caution": "The crystal's structure or ground state is in some doubt; see the notes after the results.", "structure": {"cell": {"a": 16.918, "b": 7.57, "c": 11.626, "beta": 131.61}, "sites": [["Mg", "4e", 0, 0.012, 0.25], ["Al", "8f", 0.0896, 0.2556, 0.0349], ["Cl", "8f", 0.07, 0.2275, 0.6858], ["Cl", "8f", 0.0897, 0.2496, 0.2219], ["Cl", "8f", 0.1598, 0.0185, 0.0291], ["Cl", "8f", 0.1631, 0.4882, 0.0504]], "relaxed_in": "r²SCAN+rVV10", "starting_structure": "a calculated one from the Materials Project"}, "values": {"r²SCAN_gap_without_the_coupling_eV": 5.95, "r²SCAN_gap_with_the_coupling_eV": 5.94, "valence_top_at": "near k = (0.12, 0.29, 0.08)", "conduction_bottom_at": "Γ", "valence_spin_splitting_meV": 0, "valence_spin_splitting_coefficient_α_eV_Å": 0, "conduction_spin_splitting_meV": 0, "conduction_spin_splitting_coefficient_α_eV_Å": 0}, "ground_state": {"method": "r²SCAN+rVV10", "program": "dft", "energy_above_hull_meV_per_atom": 20, "magnetic_order": "none"}, "notes_on_the_results": {"notes": ["Without the coupling, neither edge is a threefold level that lies clear of the other bands, so no split-off energy is given.", "The remaining notes are on the crystal's structure and ground state.", "Learned potentials relaxed some other structures of this formula and put them higher, and DFT didn't calculate them, so one may still be lower."]}, "run_times": {"this_property": ["r²SCAN single point (22 atoms, 18 k-points): 14 s on 4 vCPUs (AMD EPYC).", "r²SCAN single point (22 atoms, 75 k-points): 11 s on 16 vCPUs (AMD EPYC).", "r²SCAN single point with band energies, 3 runs (22 atoms, 18 k-points): from 10 s (bands at 20 k-points) to 11 s (bands at 47 k-points) on 16 vCPUs (AMD EPYC), summing to 31 s.", "r²SCAN+SOC single point with band energies (22 atoms, 18 k-points, with a search for the band edges over many further k-points): 16 s on 16 vCPUs (AMD EPYC).", "Together these used 16 vCPU-minutes."]}}